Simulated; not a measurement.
{"subject": "Segregation of S in place of W to the (103)[010] symmetric tilt boundary of WSi2 (C11b)", "series": ["Guests in place of W at the (103)[010] symmetric tilt boundary of WSi2 (C11b), in which the guest changes", "S in place of W at the grain boundaries of WSi2 (C11b), in which the boundary changes"], "method": "Plane-wave PAW r²SCAN, at a cutoff of 330 eV, with no spin–orbit coupling, zero-point energy or entropy. The periodic cell has 210 sites and one guest for every 1.00 nm² of the boundary, 10.1 Å from its images. Its size is fixed, and its second boundary, whose atoms are held, is 14.2 Å away. The learned potential PET-MAD proposed forms at the boundary from 24 starts. r²SCAN relaxed 5 of those forms, mostly the likeliest to be lowest. The perfect crystal, in a cell of 81 sites, was searched likewise. Throughout, the perfect crystal included, the guest replaces one W atom. It may prefer another sort of site, which isn't compared here. A guest beside a vacancy wasn't tried, and a large one may lie lower there. Relaxations ran to 0.015 eV/Å, looser than the program's default, on 4 k-points with a Gaussian smearing of 0.25 eV. Each energy is a single point on 19 k-points, at a smearing of 0.15 eV, with a search for lower electronic states, extrapolated to no smearing. In those the program solves a few k-points and interpolates to the rest, which isn't its default, and the search's trials take a coarser mesh. The other cells' meshes are about as dense. The other methods are such single points on r²SCAN's lowest structures, scaled to their own volume of WSi2: PBEsol (330 eV, lengths × 0.9988) and RPBE (330 eV, lengths × 1.011). Neighbours are an element's atoms up to 1.25 times as far as its nearest. A segregation energy is a form's energy less that of the guest's lowest form in the perfect crystal, so a negative one means that the boundary binds it. The perfect crystal's lowest form was also relaxed in r²SCAN in a cell of 432 sites. That changes its lowest energy by -0.04 eV in r²SCAN, -0.03 eV in PBEsol and -0.03 eV in RPBE, and the segregation energies count from there. Whether the guest would dissolve or precipitate isn't tested.", "known_errors": "In our tests on 6 cases in conducting compounds, twice the area moved the lowest segregation energy by 0.03 eV on average (3% of the mean size, and at most 0.05 eV), and the change in the work of separation by 0.02 eV on average (2% of the mean size, and at most 0.03 eV). Harder searches on other potentials found a form over 0.05 eV lower, in the bulk or at the boundary, in 1 of 20 random cases, and on the faces in 1 of 20. The wider cells were of NiAl, RuAl and TiN, the searches were in those, ZrN and TaN, and neither had a silicide or an antisite. In MoSi2 and WSi2 a defect's energy can converge slowly with the cell's size. So a weak binding's sign may differ at a lower coverage. ", "lab_check": "Too few measurements could be compared to pass or fail our segregation energies in conducting compounds. Against the only one, a loosely measured free energy in NiAl, r²SCAN bound the guest too strongly, by 438% of the measured size.", "clean_boundary": {"method": "r²SCAN", "crystal": "C11b", "disorientation_deg": 78.16, "energy_J_m2": 0.89, "excess_volume_A": 0.03, "work_of_separation_J_m2": 4.23, "roomiest_hole_radius_A": 1.75, "roomiest_hole_radius_in_the_bulk_A": 1.74, "repeat_in_coincidence_cells": 1, "found_by": "A search of 1,704 trials on interatomic potentials, ranked by the learned PET-MAD, varied the grains' slide, the boundary's number of atoms and its repeat, at the crystal's composition. r²SCAN relaxed the lowest candidates, and this is the lowest of those that ended soundly, or the simplest that ties with it."}, "in_the_perfect_crystal": [{"form": "in place of W", "r²SCAN": {"site_without_the_guest": {"neighbours": "10 Si at a mean 2.61 Å and 4 W at a mean 3.21 Å", "Voronoi_volume_A3": 13.4}, "guest_off_that_site_A": 0.83, "guest_to_neighbours_A": {"Si": [2.07, 2.37, 2.37, 2.38, 2.38]}, "guest_Voronoi_volume_A3": 13.5, "largest_move_of_the_host_A": 0.29, "guest_Bader_charge_e": -1.6}}], "at_the_boundary": [{"form": "in place of W, 2.0 Å from the plane", "such_places_per_nm2": 10.05, "r²SCAN": {"site_without_the_guest": {"neighbours": "10 Si at a mean 2.62 Å and 4 W at a mean 3.21 Å", "Voronoi_volume_A3": 13.5}, "guest_off_that_site_A": 0.9, "guest_to_neighbours_A": {"Si": [2.2, 2.2, 2.33, 2.73, 2.73], "W": [2.55]}, "guest_Voronoi_volume_A3": 14.1, "largest_move_of_the_host_A": 0.23, "guest_Bader_charge_e": -1.53, "segregation_energy_eV": -1.24}}, {"form": "in place of W, on the plane", "such_places_per_nm2": 5.02, "r²SCAN": {"site_without_the_guest": {"neighbours": "10 Si at a mean 2.61 Å and 4 W at a mean 3.22 Å", "Voronoi_volume_A3": 13.3}, "guest_off_that_site_A": 0.88, "guest_to_neighbours_A": {"Si": [2.17, 2.17, 2.35, 2.35]}, "guest_Voronoi_volume_A3": 13.7, "largest_move_of_the_host_A": 0.28, "guest_Bader_charge_e": -1.56, "segregation_energy_eV": -0.85}}], "lowest_form": {"segregation_energy_eV": {"r²SCAN": -1.24, "PBEsol": -1.19, "RPBE": -1.21}, "agreement": "The methods agree on the sign. In r²SCAN, PBEsol and RPBE the boundary binds the guest. They span 0.05 eV, or 4% of the largest."}, "cohesion": {"method": "The cell is parted at the weakest cut that was found for the clean boundary (others may be as weak) by 13 Å of vacuum, with a dipole correction, and relaxed. The change in the work of separation is the guest's energy on the faces less that in its lowest form at the boundary (Rice and Wang's measure), so a positive one strengthens it and a negative one embrittles it. This is ideal brittle parting, with no plasticity, and it matters only as far as the guest gathers there. r²SCAN relaxed 4 of the potential's forms on the faces.", "lab_check": "Too few measurements could be compared to pass or fail our changes to cohesion in conducting compounds. r²SCAN had the right sign for 0 of 2 guests that mechanical tests find to strengthen NiAl's boundaries, or for 2 of 2 with the guest left where the cut finds it. No other compound was checked.", "with_the_guest_in_its_lowest_form_on_or_just_under_either_face": {"form": "1.4 Å beyond the outermost plane of a face that ends in Si and W, with one W site left empty 2.9 Å away", "r²SCAN": {"site_without_the_guest": {"neighbours": "7 Si at a mean 2.54 Å and 3 W at a mean 3.19 Å"}, "guest_off_that_site_A": 2.92, "guest_to_neighbours_A": {"Si": [2.24, 2.34, 2.34]}, "largest_move_of_the_host_A": 0.29, "guest_Bader_charge_e": -1.3, "change_in_work_function_eV": 0.04, "segregation_energy_eV": -6.99}, "change_in_work_of_separation_eV_per_guest": {"r²SCAN": -5.75, "PBEsol": -5.12, "RPBE": -5.24}, "at_this_coverage": {"r²SCAN": {"J_m2": -0.93, "percent_of_the_clean_work": -21.9}}, "agreement": "The methods agree on the sign. In r²SCAN, PBEsol and RPBE it lowers the work of separation of the boundary. They span 0.63 eV, or 11% of the largest."}, "with_the_guest_left_where_that_cut_finds_it": {"form": "1.4 Å beyond the outermost plane of a face that ends in Si and W, with one W site left empty on the other face", "r²SCAN": {"site_without_the_guest": {"neighbours": "7 Si at a mean 2.54 Å and 3 W at a mean 3.19 Å"}, "guest_to_neighbours_A": {"Si": [2.31, 2.31, 2.52], "W": [2.62]}, "largest_move_of_the_host_A": 0.3, "guest_Bader_charge_e": -1.18, "change_in_work_function_eV": 0.03, "segregation_energy_eV": -6.75}, "change_in_work_of_separation_eV_per_guest": {"r²SCAN": -5.51, "PBEsol": -4.93, "RPBE": -5.0}, "at_this_coverage": {"r²SCAN": {"J_m2": -0.89, "percent_of_the_clean_work": -21.0}}, "agreement": "The methods agree on the sign. In r²SCAN, PBEsol and RPBE it lowers the work of this parting, which isn't the easiest. They span 0.58 eV, or 11% of the largest."}}, "structure": {"about": "The lowest form at the boundary, relaxed in r²SCAN, in Å, from the guest outwards. The boundary is normal to z.", "cell": [[8.029, -6.199, 0.0], [8.029, 6.199, 0.0], [0.0, 0.0, 28.349]], "atoms": "S 0.00 0.00 0.00; Si -1.79 1.28 -0.01; Si 1.79 1.28 -0.01; Si 0.00 0.95 2.13; W 0.00 1.55 -2.03; Si -1.68 -0.50 -2.09; Si 1.68 -0.50 -2.09; Si 1.70 -1.39 2.02; Si -1.70 -1.39 2.02; Si 0.00 -2.54 -2.06; Si 1.55 -2.89 -0.02; Si -1.55 -2.89 -0.02; Si 0.00 3.29 -0.03; W 3.23 -0.89 -0.03; W -3.23 -0.89 -0.03; W -1.62 2.86 2.00; W 1.62 2.86 2.00; Si -3.22 0.76 2.03; Si 3.22 0.76 2.03; W 0.00 -3.42 2.00; W 0.00 -0.86 3.89; Si 0.00 -0.07 -4.09; W -3.22 1.59 -2.06; W 3.22 1.59 -2.06; Si -1.62 3.66 -2.08; Si 1.62 3.66 -2.08; Si 1.64 1.18 4.06; Si -1.64 1.18 4.06; Si 3.22 -2.56 -2.07; Si -3.22 -2.56 -2.08; Si -3.24 3.29 -0.03; Si 3.24 3.29 -0.03; Si -1.60 2.01 -4.06; Si 1.60 2.01 -4.06; W 1.61 -2.12 -4.08; W -1.61 -2.12 -4.08; Si 4.85 1.19 -0.03; Si -4.85 1.19 -0.03; Si 0.00 -5.04 -0.03; W -3.23 -3.39 2.01; W 3.23 -3.39 2.01; Si 0.00 3.27 4.05; Si -3.21 -0.06 -4.10; Si 3.22 -0.06 -4.10; Si 1.61 -2.96 4.02; Si -1.61 -2.96 4.02; W -3.20 -0.89 4.08; W 3.21 -0.89 4.08; Si 0.00 4.87 2.00; Si 4.83 -0.46 -2.08; Si -4.83 -0.46 -2.08; W 1.60 -4.60 -2.06; W -1.60 -4.60 -2.06; Si -4.80 -1.33 2.02; Si 4.80 -1.33 2.02; W 0.00 4.07 -4.07; Si 0.00 -4.17 -4.07; Si 0.00 5.73 -2.06; Si -3.22 3.26 4.04; Si 3.22 3.26 4.04; W 0.00 1.59 6.05; Si 1.61 -0.46 6.05; Si -1.60 -0.46 6.05; W -1.61 0.38 -6.10; W 1.61 0.38 -6.10; Si 0.00 -1.68 -6.10; Si -4.82 1.17 4.05; Si 4.82 1.17 4.05; Si 0.00 -5.04 4.02; W 6.41 -0.89 -0.07; W -6.41 -0.89 -0.07; Si 0.00 -2.54 6.06; Si 0.00 2.44 -6.12; Si -4.82 2.02 -4.08; Si 4.82 2.02 -4.08; W -4.82 -2.12 -4.09; W 4.82 -2.12 -4.09; Si -6.42 0.76 2.00; Si 6.42 0.76 2.00; W -3.21 1.60 6.06; W 3.21 1.60 6.06; Si -3.21 -1.68 -6.10; Si 3.21 -1.68 -6.10; Si -1.61 3.66 6.08; Si 1.61 3.66 6.08; Si -3.21 2.44 -6.12; Si -3.21 -2.54 6.08; Si 3.21 -2.54 6.08; Si 3.21 2.44 -6.12; Si -1.60 -3.76 -6.12; Si 1.61 -3.76 -6.12; Si -6.43 -0.06 -4.10; Si 6.43 -0.06 -4.10; W -6.42 -0.89 4.05; W 6.42 -0.89 4.05; Si -1.61 4.51 -6.10; Si 1.61 4.51 -6.10; Si -4.82 -0.46 6.07; Si 4.82 -0.46 6.06; W -1.60 -4.60 6.05; W 1.60 -4.60 6.05; W -4.82 0.38 -6.10; W 4.82 0.38 -6.10; Si 0.00 -0.05 8.09; Si 0.00 0.81 -8.12; Si 0.00 5.74 6.06; Si -1.61 -1.27 -8.13; Si 1.61 -1.27 -8.13; W 0.00 -5.82 -6.10; Si -1.60 2.03 8.07; Si 1.60 2.03 8.07; W -1.60 -2.11 8.07; W 1.60 -2.11 8.07; Si -3.21 -0.05 8.09; Si 3.21 -0.05 8.09; W -1.60 2.87 -8.13; W 1.61 2.87 -8.12; Si -3.21 0.81 -8.12; Si 3.21 0.81 -8.12; W 0.00 -3.33 -8.13; W 0.00 4.09 8.08; Si 0.00 -4.17 8.07; W -3.21 -3.33 -8.13; W 3.21 -3.33 -8.13; Si 0.00 4.93 -8.13; Si -4.82 -1.27 -8.13; Si 4.82 -1.27 -8.13; Si -4.82 2.03 8.07; Si 4.82 2.03 8.07; W -4.82 -2.11 8.08; W 4.82 -2.11 8.08; W 0.00 -0.84 -10.13; Si 0.00 -1.67 10.09; W -1.60 0.38 10.10; W 1.61 0.38 10.10; Si -6.42 -0.05 8.09; Si 6.42 -0.05 8.09; Si -1.61 1.22 -10.15; Si 1.61 1.22 -10.15; Si -6.42 0.81 -8.12; Si 6.42 0.81 -8.12; Si 0.00 2.45 10.11; W -3.21 -0.84 -10.13; W 3.21 -0.84 -10.13; Si 0.00 3.30 -10.15; Si -1.61 -2.90 -10.16; Si 1.61 -2.90 -10.16; Si -3.21 -1.67 10.09; Si 3.21 -1.67 10.09; Si -3.21 2.45 10.11; Si 3.21 2.45 10.11; Si -1.60 -3.75 10.11; Si 1.61 -3.75 10.11; Si -3.21 3.30 -10.15; Si 3.21 3.30 -10.15; Si -1.61 4.53 10.09; Si 1.61 4.53 10.09; W -4.82 0.39 10.10; W 4.82 0.39 10.10; Si -4.82 1.22 -10.15; Si 4.82 1.22 -10.15; Si 0.00 -4.98 -10.15; W 0.00 -5.81 10.10; W 6.42 -0.84 -10.13; W -6.42 -0.84 -10.13; Si 0.00 0.82 12.11; W 0.00 1.65 -12.18; Si -1.61 -0.37 -12.18; Si 1.61 -0.37 -12.18; Si -1.61 -1.26 12.13; Si 1.61 -1.26 12.13; Si 0.00 -2.51 -12.18; Si -3.21 0.82 12.11; Si 3.21 0.82 12.11; W 1.61 2.88 12.12; W -1.61 2.88 12.12; W 0.00 -3.32 12.12; W -3.21 1.65 -12.18; W 3.21 1.65 -12.18; Si -1.61 3.69 -12.18; Si 1.61 3.69 -12.18; Si -3.21 -2.51 -12.18; Si 3.21 -2.51 -12.18; W -3.21 -3.32 12.12; W 3.21 -3.32 12.12; Si 0.00 4.94 12.13; W -1.61 -4.55 -12.18; W 1.61 -4.55 -12.18; Si -4.82 -0.37 -12.18; Si 4.82 -0.37 -12.18; Si -4.82 -1.26 12.13; Si 4.82 -1.26 12.13; Si 0.00 5.83 -12.18; Si -6.42 0.82 12.11; Si 6.42 0.82 12.11; W 0.00 -0.84 14.13; Si -1.61 1.22 14.14; Si 1.61 1.22 14.14; W -3.21 -0.84 14.13; W 3.21 -0.84 14.13; Si 0.00 3.31 14.15; Si -1.60 -2.89 14.15; Si 1.61 -2.89 14.15; Si -3.21 3.31 14.15; Si 3.21 3.31 14.15; Si -4.82 1.22 14.14; Si 4.82 1.22 14.14; Si 0.00 -4.98 14.14; W -6.42 -0.84 14.13; W 6.42 -0.84 14.13"}, "run_times": ["relaxations with the learned potential PET-MAD, which propose the guest's sites, 3 runs (81 to 210 atoms): 76 to 278 s each on 16 vCPUs (AMD EPYC, Intel Xeon).", "r²SCAN relaxation, 18 runs (81 to 210 atoms): 54 to 876 s each on 8 vCPUs (AMD EPYC, Intel Xeon).", "r²SCAN single point, with a search for lower electronic states, in the DFT code, 3 runs (81 atoms): 194 to 256 s each on 8 vCPUs (AMD EPYC).", "r²SCAN single point, with a search for lower electronic states, in the DFT code, 4 runs (81 to 432 atoms): 20 to 74 s each on one H100.", "PBEsol stresses of the perfect crystal, for its lattice, in the DFT code (3 atoms): 22 s on 16 vCPUs (AMD EPYC).", "PBEsol single point, with a search for lower electronic states, in the DFT code, 4 runs (81 to 432 atoms): 13 to 29 s each on one H100.", "PBEsol single point, with a search for lower electronic states, in the DFT code, 3 runs (81 atoms): 82 to 115 s each on 8 vCPUs (AMD EPYC).", "RPBE stresses of the perfect crystal, for its lattice, in the DFT code (3 atoms): 25 s on 16 vCPUs (AMD EPYC).", "RPBE single point, with a search for lower electronic states, in the DFT code, 4 runs (81 to 432 atoms): 12 to 31 s each on one H100.", "RPBE single point, with a search for lower electronic states, in the DFT code, 3 runs (81 atoms): 119 to 165 s each on 8 vCPUs (AMD EPYC, Intel Xeon).", "r²SCAN single point, with a search for lower electronic states, in the DFT code, 3 runs (210 atoms): 697 to 2,436 s each on 16 vCPUs (AMD EPYC, Intel Xeon).", "PBEsol single point, with a search for lower electronic states, in the DFT code, 4 runs (210 atoms): 21 to 30 s each on one H200.", "RPBE single point, with a search for lower electronic states, in the DFT code, 4 runs (210 atoms): 19 to 38 s each on one H200.", "r²SCAN single point, with a search for lower electronic states, in the DFT code, 2 runs (210 atoms): 44 to 51 s each on one H200.", "r²SCAN relaxation, 4 runs (210 to 432 atoms): 13 to 21 s each on one H100."]}